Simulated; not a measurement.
{"material": "amorphous SiO₂/largely crystalline HfO₂ with an oxide layer of 75% Ho and 25% Ba", "family": "dipole layers between amorphous silica and largely crystalline hafnia", "design": {"dopant": "Ba", "codopant": "Ho", "share": 75}, "added_cations_1e14_per_cm2": {"Ba": 1.81, "Ho": 5.44}, "method": "Learned potentials made this structure. NEP89 quenched the two films, and PET-MAD relaxed them, and then, with every mass set to 25 u, melted the middle of the stack at 5000 K, held it at 3200 K for 4.5 ps, cooled it to 1400 K in 9 ps and then to 100 K, and relaxed it. r²SCAN in our DFT code at 500 eV (PAW, Γ point, dipole correction) then relaxed it for up to 12 steps, towards 0.12 eV/Å. Atoms tagged 0 stayed where the potentials put them, and those tagged 2 moved as one body. The undoped stacks' and crystalline oxides' values were calculated beforehand in our DFT code, with the same PAW files. A threshold shift is the vacuum step of a blank, which is the same stack with a layer of HfO₂, less this stack's. The learned potential is poor for open 4f shells, so it melted Y in place of Ho, and only the DFT relaxation tells the two apart. There Ho is trivalent, with its 4f electrons held in the core, so their levels are left out of the gap.", "check_against_measurements": "This method missed its check: for six elements, differences between mean shifts were 0.32 V off, where 0.25 was allowed and predicting no change gives 0.44. That supports a large change's direction, and not its size. The other quantities are unchecked. No measured shift was compared for Ba. No measured shift was compared for Ho.", "limits": "There is no silicon channel, gate metal or fixed charge, and the layer was put at the interface by hand. The potentials have no explicit long-range electrostatics. PET-MAD's energies favour large dipoles more than r²SCAN's do, so it probably exaggerates differences between layers. The slab's free faces can set its gap. The melt's height is fixed by an assumed volume for each oxide, which the added thickness mostly repeats.", "note": "This is one small glass. Its step scatters from glass to glass by 0.6 to 1.2 V, depending on the layer, so only the mean of many is a prediction. A state's shares are as our DFT code divides it among the atoms, and another division would give other shares.", "caution": "Some of these results are doubtful; see the notes after them.", "zero_of_the_shifts": "The blank only adds HfO₂ to HfO₂, which should shift nothing, yet its vacuum step lies 0.26 ± 0.05 V from that of the stack with no layer, for an unknown cause. So the zero of these shifts is unsure by about that much, and those from the blank were mostly more negative than the measured ones.", "threshold_shift_of_all_cells_V": {"mean": -0.553, "standard_error": 0.078, "cells": 128, "mean_from_the_stack_with_no_layer": -0.289}, "r2SCAN": {"vacuum_step_hafnia_less_silica_eV": -1.804, "slab_gap_eV": 3.49, "highest_filled_state_shares": {"Si": 0.01, "O": 0.95, "Hf": 0.03, "Ho": 0.01, "Ba": 0.01}, "lowest_empty_state_shares": {"Si": 0.0, "O": 0.4, "Hf": 0.6, "Ho": 0.0, "Ba": 0.0}, "threshold_shift_V": 0.009, "largest_force_left_eV_per_angstrom": 0.091, "dopants": {"Ba": {"effective_coordination_number": 6.85, "oxygen_bond_angstrom": 2.83, "share_of_its_oxygens_on_Si": 0.29, "share_of_its_oxygens_on_Hf": 0.82}, "Ho": {"effective_coordination_number": 4.42, "oxygen_bond_angstrom": 2.198, "share_of_its_oxygens_on_Si": 0.48, "share_of_its_oxygens_on_Hf": 0.56}}, "Si_O_Si_bridges": 42, "oxygens_on_one_Si": 12, "O_O_bonds": 0}, "structure_from_the_learned_potentials": {"cell_angstrom": [10.5, 10.5, 29.0], "elements": "Si O O Si O O Si O O O O O O O O O O O Si Si O Si O O O O Si Si O O Si O O Si Si O Si O Si Si O O O O Si Si O O O O O O O Si Si O O O Si Si Si O O Si O O O Si O O O Si O O O O Hf O O O O Hf O O O O Hf O O O O O O Hf O Hf O O Hf O O O O Hf Hf Hf Hf Hf O Hf Hf Hf Hf O Hf Hf Hf O Hf O O O O Hf O Hf O O O O O O O O O O Hf O O Hf O Hf O O Ho Ho O O Ba Ho O Ba Ho O O O O Ho O Ho O O O", "tags": "0010011010001101100100001001101110110010011110000110110111001001011101011112112111121122221212222122122211212111212211221112211122121222112221121111111111111111111", "positions_angstrom": [[9.808, 4.388, 5.943], [6.827, 3.411, 7.737], [9.902, 6.74, 12.049], [0.954, 9.727, 6.391], [6.502, 7.398, 5.395], [5.033, 6.765, 9.758], [2.871, 4.395, 9.011], [2.878, 5.903, 8.299], [8.555, 7.581, 9.75], [0.759, 0.532, 5.405], [5.803, 4.938, 5.947], [9.678, 7.114, 7.398], [4.718, 5.413, 12.098], [5.201, 10.02, 10.448], [9.866, 4.404, 7.558], [3.071, 8.331, 9.251], [0.205, 1.525, 11.624], [4.779, 7.23, 7.232], [6.358, 0.833, 6.379], [9.373, 1.608, 10.764], [8.28, 4.0, 5.549], [10.03, 7.358, 5.835], [0.396, 3.266, 5.45], [7.738, 0.859, 7.277], [6.278, 4.479, 10.124], [0.888, 8.255, 5.709], [6.811, 3.658, 6.14], [9.965, 6.857, 10.484], [1.798, 9.268, 11.627], [4.859, 0.7, 7.095], [10.355, 4.038, 9.028], [2.619, 6.862, 11.368], [5.939, 0.352, 13.094], [3.263, 0.778, 7.529], [5.816, 3.363, 9.023], [2.86, 4.402, 10.644], [3.914, 7.117, 8.575], [10.159, 9.804, 7.413], [7.263, 1.242, 13.202], [6.037, 6.415, 6.59], [4.265, 3.652, 8.556], [2.483, 0.098, 13.648], [5.782, 1.906, 9.685], [1.438, 3.679, 8.776], [3.091, 5.423, 11.884], [0.844, 1.93, 6.255], [7.196, 6.24, 7.748], [6.655, 10.052, 5.398], [10.175, 5.834, 5.269], [3.858, 1.696, 11.542], [10.156, 5.4, 9.855], [2.39, 1.992, 6.818], [0.616, 7.807, 9.877], [4.53, 0.978, 10.279], [7.415, 8.677, 5.792], [8.045, 1.445, 11.761], [9.451, 2.974, 9.853], [3.326, 0.915, 9.126], [9.21, 0.554, 7.924], [8.287, 7.394, 8.167], [1.585, 9.31, 13.273], [6.299, 2.237, 5.534], [8.869, 8.301, 5.147], [2.054, 8.12, 10.529], [10.222, 1.77, 7.455], [6.842, 6.706, 11.624], [0.605, 3.757, 16.933], [5.746, 5.803, 10.884], [7.6, 8.695, 7.434], [9.065, 0.461, 9.563], [2.43, 9.941, 7.059], [8.915, 9.381, 13.906], [6.609, 5.607, 20.164], [9.661, 5.22, 14.702], [5.552, 6.354, 17.565], [6.39, 9.065, 23.841], [4.549, 2.667, 19.783], [10.116, 7.887, 19.663], [2.892, 9.068, 23.843], [9.922, 0.43, 20.243], [2.772, 6.586, 19.632], [6.665, 7.468, 16.227], [6.66, 2.942, 19.714], [4.636, 6.662, 21.839], [7.383, 8.641, 17.883], [5.335, 8.51, 15.362], [4.635, 2.665, 23.415], [9.888, 6.626, 23.8], [1.138, 9.387, 22.03], [2.888, 3.813, 23.853], [7.134, 2.52, 14.201], [6.386, 1.372, 23.786], [8.195, 5.982, 17.936], [2.889, 0.002, 22.31], [1.131, 1.417, 21.83], [6.39, 0.003, 22.313], [4.634, 1.412, 21.829], [1.274, 1.074, 18.154], [9.89, 0.007, 22.316], [9.89, 9.07, 23.848], [2.923, 0.512, 16.314], [4.639, 9.385, 22.024], [8.139, 1.416, 21.834], [4.64, 7.919, 23.42], [0.848, 1.989, 19.854], [8.243, 1.639, 19.772], [1.136, 2.665, 23.42], [1.26, 2.026, 16.218], [6.383, 3.813, 23.843], [9.584, 5.024, 16.672], [6.602, 4.642, 18.431], [7.941, 1.779, 16.024], [8.141, 7.919, 23.42], [1.994, 8.51, 18.081], [6.387, 5.253, 22.319], [2.887, 5.254, 22.325], [3.618, 7.017, 17.862], [2.28, 2.684, 14.686], [1.139, 7.921, 23.425], [9.886, 1.374, 23.79], [3.057, 6.065, 16.27], [2.526, 10.006, 20.204], [4.553, 1.014, 18.739], [9.888, 5.256, 22.326], [8.142, 6.665, 21.838], [1.513, 8.099, 20.067], [4.573, 8.958, 18.004], [7.79, 3.562, 16.948], [8.139, 4.139, 22.033], [8.143, 9.388, 22.028], [4.731, 3.911, 18.26], [2.889, 6.626, 23.796], [9.716, 3.048, 19.692], [2.884, 1.371, 23.781], [1.138, 4.14, 22.038], [6.392, 6.623, 23.79], [6.214, 10.293, 18.143], [6.782, 5.962, 14.982], [4.634, 4.136, 22.028], [8.137, 2.667, 23.42], [9.886, 3.816, 23.852], [2.994, 10.315, 18.176], [2.033, 7.998, 14.059], [1.134, 6.668, 21.842], [7.984, 7.355, 19.643], [6.857, 8.914, 11.003], [8.266, 0.339, 14.233], [8.073, 0.853, 17.927], [10.067, 9.129, 17.168], [8.282, 6.441, 13.461], [6.724, 0.069, 20.107], [4.68, 4.357, 15.025], [4.516, 10.378, 14.781], [2.442, 4.891, 13.227], [8.209, 8.801, 12.597], [0.011, 9.56, 13.748], [9.935, 1.37, 15.89], [2.075, 2.055, 12.596], [8.508, 8.264, 15.057], [1.378, 6.145, 14.86], [2.626, 2.911, 20.078], [6.128, 0.735, 16.287], [0.175, 6.638, 16.675]]}, "structure_after_r2SCAN": {"cell_angstrom": [10.5, 10.5, 29.0], "elements": "Si O O Si O O Si O O O O O O O O O O O Si Si O Si O O O O Si Si O O Si O O Si Si O Si O Si Si O O O O Si Si O O O O O O O Si Si O O O Si Si Si O O Si O O O Si O O O Si O O O O Hf O O O O Hf O O O O Hf O O O O O O Hf O Hf O O Hf O O O O Hf Hf Hf Hf Hf O Hf Hf Hf Hf O Hf Hf Hf O Hf O O O O Hf O Hf O O O O O O O O O O Hf O O Hf O Hf O O Ho Ho O O Ba Ho O Ba Ho O O O O Ho O Ho O O O", "tags": "0010011010001101100100001001101110110010011110000110110111001001011101011112112111121122221212222122122211212111212211221112211122121222112221121111111111111111111", "positions_angstrom": [[9.808, 4.388, 5.943], [6.827, 3.411, 7.737], [10.057, 6.886, 11.976], [0.954, 9.727, 6.391], [6.502, 7.398, 5.395], [5.051, 6.776, 9.75], [2.888, 4.404, 9.005], [2.878, 5.903, 8.299], [8.585, 7.61, 9.736], [0.759, 0.532, 5.405], [5.803, 4.938, 5.947], [9.678, 7.114, 7.398], [4.71, 5.503, 12.076], [5.192, 9.999, 10.414], [9.866, 4.404, 7.558], [3.121, 8.393, 9.156], [0.355, 1.61, 11.52], [4.779, 7.23, 7.232], [6.358, 0.833, 6.379], [9.499, 1.692, 10.698], [8.28, 4.0, 5.549], [10.03, 7.358, 5.835], [0.396, 3.266, 5.45], [7.738, 0.859, 7.277], [6.265, 4.466, 10.14], [0.888, 8.255, 5.709], [6.811, 3.658, 6.14], [10.058, 6.971, 10.411], [1.932, 9.434, 11.494], [4.859, 0.7, 7.095], [10.413, 4.114, 9.013], [2.642, 6.974, 11.254], [6.085, 0.514, 12.917], [3.263, 0.778, 7.529], [5.82, 3.358, 9.018], [2.861, 4.449, 10.643], [3.914, 7.117, 8.575], [10.159, 9.804, 7.413], [7.393, 1.406, 13.058], [6.037, 6.415, 6.59], [4.265, 3.652, 8.556], [2.534, 0.382, 13.503], [5.822, 1.879, 9.624], [1.47, 3.682, 8.758], [3.09, 5.55, 11.82], [0.844, 1.93, 6.255], [7.196, 6.24, 7.748], [6.655, 10.052, 5.398], [10.175, 5.834, 5.269], [3.956, 1.77, 11.479], [10.291, 5.508, 9.804], [2.39, 1.992, 6.818], [0.651, 7.974, 9.786], [4.57, 0.974, 10.239], [7.415, 8.677, 5.792], [8.18, 1.638, 11.664], [9.504, 3.078, 9.837], [3.334, 0.923, 9.123], [9.21, 0.554, 7.924], [8.287, 7.394, 8.167], [1.714, 9.553, 13.123], [6.299, 2.237, 5.534], [8.869, 8.301, 5.147], [2.102, 8.253, 10.427], [10.222, 1.77, 7.455], [6.902, 6.707, 11.598], [0.984, 4.011, 16.768], [5.775, 5.819, 10.874], [7.6, 8.695, 7.434], [9.13, 0.515, 9.555], [2.43, 9.941, 7.059], [9.034, 9.541, 13.699], [6.898, 5.957, 19.896], [9.892, 5.428, 14.597], [5.808, 6.675, 17.385], [6.716, 9.447, 23.537], [4.863, 2.98, 19.486], [10.396, 8.23, 19.396], [3.218, 9.45, 23.539], [10.238, 0.809, 19.945], [3.046, 6.915, 19.396], [6.838, 7.771, 15.967], [6.965, 3.296, 19.46], [4.962, 7.044, 21.534], [7.647, 8.918, 17.612], [5.492, 8.742, 15.049], [4.961, 3.047, 23.111], [10.214, 7.008, 23.496], [1.464, 9.769, 21.726], [3.214, 4.195, 23.548], [7.29, 2.725, 14.006], [6.712, 1.754, 23.482], [8.518, 6.249, 17.758], [3.215, 0.384, 22.005], [1.456, 1.799, 21.526], [6.716, 0.385, 22.009], [4.96, 1.794, 21.525], [1.54, 1.339, 17.881], [10.216, 0.389, 22.012], [10.216, 9.452, 23.543], [3.216, 0.825, 16.085], [4.965, 9.767, 21.72], [8.465, 1.798, 21.529], [4.966, 8.301, 23.115], [1.157, 2.364, 19.529], [8.548, 1.986, 19.469], [1.462, 3.047, 23.116], [1.542, 2.288, 15.968], [6.709, 4.195, 23.538], [9.908, 5.24, 16.557], [6.898, 4.975, 18.17], [8.2, 2.07, 15.782], [8.467, 8.301, 23.116], [2.272, 8.828, 17.818], [6.712, 5.635, 22.015], [3.213, 5.636, 22.021], [3.875, 7.336, 17.62], [2.635, 2.916, 14.488], [1.465, 8.303, 23.121], [10.212, 1.756, 23.486], [3.293, 6.353, 16.063], [2.847, 10.35, 19.926], [4.859, 1.316, 18.479], [10.214, 5.638, 22.022], [8.468, 7.047, 21.534], [1.786, 8.445, 19.798], [4.861, 9.266, 17.711], [8.096, 3.842, 16.728], [8.465, 4.521, 21.728], [8.468, 9.77, 21.723], [5.052, 4.168, 17.918], [3.215, 7.008, 23.492], [10.014, 3.413, 19.349], [3.21, 1.753, 23.476], [1.464, 4.522, 21.734], [6.718, 7.005, 23.486], [6.504, 10.593, 17.875], [6.942, 6.169, 14.858], [4.96, 4.518, 21.723], [8.462, 3.049, 23.116], [10.212, 4.198, 23.548], [3.297, 10.625, 17.928], [2.241, 8.294, 13.949], [1.46, 7.05, 21.538], [8.271, 7.679, 19.356], [6.842, 8.878, 10.95], [8.41, 0.499, 14.077], [8.365, 1.136, 17.644], [10.336, 9.417, 16.874], [8.46, 6.543, 13.376], [7.041, 0.427, 19.832], [4.836, 4.503, 14.981], [4.659, 10.619, 14.543], [2.378, 5.081, 13.142], [8.314, 8.954, 12.407], [0.127, 9.704, 13.577], [10.195, 1.724, 15.563], [2.198, 2.32, 12.435], [8.659, 8.421, 14.854], [1.587, 6.443, 14.715], [2.943, 3.253, 19.76], [6.368, 0.985, 16.038], [0.427, 6.902, 16.516]]}, "notes_on_the_results": {"known_limit": "Where our DFT code holds a lanthanide's 4f shell in the core, it uses pslibrary's PAW files with an added f projector. That projector was set by agreement with VASP, so a repeat in VASP isn't wholly independent. "}, "run_times": ["melt and quench of 2 cells with the learned potential PET-MAD, 64 runs (163 atoms): 2,783 to 5,676 s each on 4 vCPUs (AMD EPYC, Intel Xeon).", "r²SCAN relaxation in our DFT code, 128 runs (163 atoms): 131 to 1,271 s each on 16 vCPUs (AMD EPYC, Intel Xeon).", "HSE06 single point in our DFT code, 4 runs (163 atoms): 660 to 1,453 s each on 16 vCPUs (Intel Xeon)."]}